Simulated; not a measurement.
{"formula": "HfSnS4", "space_group": "P2/m", "property": "Bader charges", "method": {"name": "r²SCAN+rVV10, with Bader's analysis of the density", "program": "our DFT code", "known_error": "In our tests on over 100 crystals, our DFT code's and VASP's mean charges of an element differed by 0.01 e in the median, and by about 0.3 e at most, in perchlorates, where our DFT code's match a calculation with all the electrons."}, "notes": ["Sites are numbered by element in the order of the structure's list, and are given only where an element's atoms differ by 0.05 e or more.", "A Bader charge is not an oxidation state: in a salt it's usually smaller, and in an alloy it also counts how the atoms share the space.", "Our own script averages the atoms' charges, and gives any maximum of the density on a bond between two like atoms of a non-metal or metalloid to those atoms.", "The values leave out spin–orbit coupling."], "caution": "The crystal's structure or ground state is in some doubt; see the notes after the results.", "structure": {"cell": {"a": 6.377, "b": 3.636, "c": 5.933, "beta": 91.24}, "sites": [["Hf", "1a", 0, 0, 0], ["Sn", "1e", 0.5, 0.5, 0], ["S", "2m", 0.3311, 0, 0.7555], ["S", "2n", 0.1645, 0.5, 0.2454]], "relaxed_in": "r²SCAN+rVV10", "starting_structure": "a calculated one from the Alexandria database"}, "values": {"mean_charges_e": {"Hf": 2.27, "Sn": 1.7, "S": -0.99}, "charges_of_unlike_sites_e": {"S1": -0.92, "S2": -1.06}, "mean_basin_volumes_Å3": {"Hf": 12.1, "Sn": 14.3, "S": 27.8}}, "ground_state": {"method": "r²SCAN+rVV10", "program": "our DFT code", "energy_above_hull_meV_per_atom": 60, "magnetic_order": "none"}, "notes_on_the_results": {"notes": ["The remaining notes are on the crystal's structure and ground state.", "In r²SCAN+rVV10, a gap as narrow as this crystal's is often half the real one, or less."]}, "run_times": {"this_property": ["Our DFT code, r²SCAN+rVV10 single point with Bader charges (6 atoms, 280 k-points): 16 s on 4 vCPUs (AMD EPYC)."]}}